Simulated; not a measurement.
{"formula": "Cs4AuHCl2", "space_group": "P2/m", "property": "spin–orbit splittings at the band edges", "method": {"name": "r²SCAN with spin–orbit coupling", "program": "dft", "known_error": "In our tests on 11 semiconductors with no atom heavier than tellurium, r²SCAN's split-off energies were typically 5% under the measured ones (in Carrier and Wei, arXiv:cond-mat/0403409), while its gaps are usually too narrow, and its spin splittings have had only one test against measurement (Sakano et al., arXiv:1205.3005)."}, "notes": ["The bands, and so the gap, were made self-consistent with spin–orbit coupling, with no atom moved.", "The crystal has an inversion, which with time reversal keeps every level twofold, so no band's spins are split.", "Coordinates of k are in the reciprocal axes of the conventional cell.", "The remaining notes are on the crystal's structure and ground state.", "In our tests on compounds of Rh, Ir, Pd, Pt or Au with oxygen or a halogen, the gap in r²SCAN+rVV10 was typically 30 to 50% narrower than HSE06's, which may itself be too wide."], "values": {"r²SCAN_gap_without_the_coupling_eV": 2.75, "r²SCAN_gap_with_the_coupling_eV": 2.67, "valence_top_at": "zone-boundary point k = (0, 0.5, 0.5)", "conduction_bottom_at": "zone-boundary point k = (0.5, 0, 0)", "valence_spin_splitting_meV": 0, "valence_spin_splitting_coefficient_α_eV_Å": 0, "conduction_spin_splitting_meV": 0, "conduction_spin_splitting_coefficient_α_eV_Å": 0}, "structure": {"cell": {"a": 8.451, "b": 4.844, "c": 8.431, "beta": 109.24}, "sites": [["Cs", "2m", 0.2417, 0, 0.7354], ["Cs", "2n", 0.2504, 0.5, 0.2636], ["Au", "1a", 0, 0, 0], ["H", "1f", 0, 0.5, 0.5], ["Cl", "1e", 0.5, 0.5, 0], ["Cl", "1g", 0.5, 0, 0.5]], "relaxed_in": "r²SCAN+rVV10", "starting_structure": "a calculated one from the Alexandria database"}, "ground_state": {"method": "r²SCAN+rVV10", "program": "dft", "energy_above_hull_meV_per_atom": 68, "magnetic_order": "none"}, "notes_on_the_results": {"notes": ["Without the coupling, neither edge is a threefold level that lies clear of the other bands, so no split-off energy is given."]}, "run_times": {"this_property": ["r²SCAN single point, 2 runs (8 atoms): 6 s (32 k-points) and 24 s (120 k-points) on 4 vCPUs (Intel Xeon).", "r²SCAN single point with band energies, 3 runs (8 atoms, 32 k-points): from 13 s (bands at 20 k-points) to 29 s (bands at 52 k-points) on 4 vCPUs (Intel Xeon), summing to 67 s.", "r²SCAN+SOC single point with band energies (8 atoms, 32 k-points, with a search for the band edges over many further k-points): 21 s on 16 vCPUs (Intel Xeon).", "Together these used 12 vCPU-minutes."]}}